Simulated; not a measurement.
{"formula": "Bi6HfO8(PO4)2", "space_group": "C2", "property": "point defect", "of": {"defect": "Pb on Bi's site", "site": ["Bi", "4c", 0.0089, 0, 0.3503]}, "method": {"name": "DD-RSH-CAM supercell at one k-point, with the atoms held where r²SCAN left them after a search in PBEsol, and corrected for its size", "program": "VASP 6.6.1, with our DFT code for the band gap and the permittivities, and pydefect 0.10.1 for the correction", "known_error": "Four deep acceptors' levels were 0.4 to 1.2 eV deeper than measured."}, "notes": ["Spin–orbit coupling is left out, and could move a level in the 6p shell of Pb by half an eV or more, though hardly one in its 6s shell.", "Only the nearest neighbours are listed, so longer bonds may be left out.", "The remaining notes are on the crystal's structure and ground state.", "With spin–orbit coupling a gap in r²SCAN is usually too narrow, so it needn't be nearer the real one than the gap without."], "caution": "Some of these results are doubtful; see the notes after them.", "values": {"host_band_gap_eV": 4.97, "stable_charges": [1, -1], "transition_levels": [{"charges": "+1/-1", "above_valence_band_eV": 1.32, "below_conduction_band_eV": 3.65}]}, "structure": {"cell": {"a": 15.581, "b": 5.458, "c": 11.429, "beta": 132.78}, "sites": [["Bi", "4c", 0.0089, 0, 0.3503], ["Bi", "4c", 0.1654, 0.4974, 0.6786], ["Bi", "4c", 0.1799, 0.5556, 0.0174], ["Hf", "2a", 0, 0.9827, 0], ["P", "4c", 0.1326, 0.4794, 0.2774], ["O", "2b", 0, 0.2493, 0.5], ["O", "2b", 0, 0.7638, 0.5], ["O", "4c", 0.0507, 0.6972, 0.166], ["O", "4c", 0.0683, 0.2427, 0.172], ["O", "4c", 0.1383, 0.4644, 0.4144], ["O", "4c", 0.1465, 0.7367, 0.8189], ["O", "4c", 0.1474, 0.2304, 0.8142], ["O", "4c", 0.1529, 0.9294, 0.058], ["O", "4c", 0.2486, 0.5017, 0.318]], "relaxed_in": "r²SCAN", "starting_structure": "a guess, made by putting other elements into another crystal's structure, and relaxing or resizing it with learned potentials"}, "ground_state": {"method": "r²SCAN", "program": "our DFT code", "energy_above_hull_meV_per_atom": 0, "magnetic_order": "none"}, "notes_on_the_results": {"notes": ["Charges from +1 to −1 were calculated, in a supercell of 75 atoms whose images lie 11.3 Å apart. There, at one mean-value k-point, away from Γ, VASP relaxed eleven defect structures with PBEsol, and then, with r²SCAN, the best at each charge that the defect held. A relaxation stops, often at its first step in the second functional, once it is predicted to gain under 4 meV more in the first or 8 meV in the second, and that gain is counted. One that runs out of steps may have up to 50 meV left. The size correction (after Kumagai and Oba) uses a static permittivity of 19 to 47 by axis. Of three sites it is on the one that is lowest at a charge of −1, by 0.02 and 0.15 eV in PBEsol. Its other charges were started only there, and on another site its levels may differ.", "VASP then ran DD-RSH-CAM on four of the defect's structures and on the perfect cell, with the atoms held. Those are the states that were stable in r²SCAN or might become so, and the hybrid hasn't tested any other charge. The valence-band top is the perfect cell's highest level, moved by r²SCAN's step from its k-point to the true top, and the gap of 5.0 eV is DD-RSH-CAM's by our DFT code. These values leave out spin–orbit coupling, which narrows the ground state's gap by 0.35 eV. DD-RSH-CAM's share of exact exchange falls from 100% at short range to 22% at long range, which is the inverse of the crystal's electronic permittivity, and is half way between at 0.4 Å. Where a band edge is made of d levels whose shell isn't full, DD-RSH-CAM's gap can be far too wide: by 1 to 3 eV in the monoxides from MnO to NiO (Liu et al., 2020, J. Phys.: Condens. Matter 32, 015502). In our tests it is 0.7 eV too wide in TiO₂, whose shell is empty, and in LiCoO₂, whose cobalt has no moment, it is 6.5 eV where HSE06 gives 4.2.", "As the Fermi level rises through the gap, the defect's charge goes from +1 to −1. (+1/−1) lies 1.32 eV above the valence-band top and 3.65 eV below the conduction-band bottom. It takes more than one electron at once (negative U), and there the charge 0 lies 0.11 eV higher.", "Counting from the valence-band top, the study from r²SCAN's energies, in HSE06's gap of 4.1 eV, has (+1/0) at 0.71 eV; (0/−1) at 0.84 eV. That puts (+1/0) 3.40 eV and (0/−1) 3.27 eV below HSE06's conduction-band bottom. That study's energy at a charge of 0 isn't plain r²SCAN's, whose self-interaction tends to spread a carrier. The trapped hole's energy is taken from its orbital, as calculated in the same structure without that carrier.", "At a charge of −1, it has 4 O at 2.40 to 2.50 Å, where Bi had 4 O at 2.20 to 2.30 Å. At a charge of +1, it has 5 O at 2.11 to 2.28 Å, where Bi had 4 O at 2.20 to 2.30 Å, and one O atom has moved 0.7 Å towards the defect's site.", "At a charge of +1, DD-RSH-CAM leaves a force of 1.1 eV/Å, net of any in the perfect cell, on an atom, so that state might gain up to some tenths of an eV by relaxing. With self-interaction taken out, the study in r²SCAN traps a hole 0.84 eV from the valence-band top, at a charge of 0. Methods can differ by half an eV or more on such a carrier, even on one structure.", "The remaining notes are on the crystal's structure and ground state.", "Without spin–orbit coupling, a wide gap in r²SCAN of an oxide of Bi is typically within about 10% of the measured edge of absorption."]}, "run_times": {"this_property": ["Our DFT code, r²SCAN DFPT permittivity and Born charges with their ground state (25 atoms, 24 k-points, further k-points of its own for the field's response): 23 s on 16 vCPUs (AMD EPYC).", "Our DFT code, RPA@r²SCAN dielectric matrix at one q-point with its ground state (25 atoms, 3 k-points, 1,488 empty bands, 150 eV screening cutoff): 75 s on 16 vCPUs (AMD EPYC).", "Our DFT code, DD-RSH-CAM single point (25 atoms, 24 k-points): 2.0 min on 16 vCPUs (AMD EPYC).", "Our DFT code, DD-RSH-CAM's screened stand-in single point with band energies (25 atoms, 24 k-points, bands at 1 k-point): 3.0 min on 16 vCPUs (AMD EPYC).", "Our DFT code, r²SCAN single point (25 atoms, 24 k-points): 18 s on 4 vCPUs (AMD EPYC).", "Our DFT code, HSE06 single point with band energies (25 atoms, 24 k-points, bands at 1 k-point): 2.7 min on 16 vCPUs (AMD EPYC).", "Our DFT code, r²SCAN single point with band energies (25 atoms, 72 k-points, bands at 4 k-points): 15 s on 16 vCPUs (AMD EPYC).", "Our DFT code, r²SCAN DFPT Γ-point phonons, permittivity and Born charges with their ground state (25 atoms, 24 k-points, further k-points of its own for the field's response): 1.8 min on 16 vCPUs (AMD EPYC).", "Our DFT code, r²SCAN DFPT Γ-point phonons with their ground state (25 atoms, 120 k-points): 4.3 min on 16 vCPUs (AMD EPYC).", "pydefect, finite-size charge corrections, 21 runs: 2 to 4 s each on 4 vCPUs, summing to 53 s.", "Its runs, timed or not, include those on the perfect crystal, and the semilocal search for the defect's structures."]}}